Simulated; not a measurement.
{"formula": "TiGeSe4", "space_group": "Cmc2_1", "property": "dielectric response", "method": {"name": "r²SCAN perturbation theory for the field, and r²SCAN+rVV10 finite displacements for the vibrations, at 0 K", "program": "dft", "known_error": "In our tests against measurements, in r²SCAN, electronic permittivities over 5, in transition metals' compounds, were typically 16% too high (12 crystals), and static ones under 20 in those compounds were 13% off (10, mostly measured at room temperature)."}, "notes": ["In our tests on crystals that have gaps under 1.5 eV and no Pb or Bi, the electronic permittivity was up to 40% off.", "The indices and the reflectance, at normal incidence, hold well below the gap and above the vibrations, and the polarisability is by Clausius and Mossotti's relation. A single permittivity is a mean over directions, and the single index and the reflectance follow from the mean electronic permittivity. The principal indices are listed lowest first, and the birefringence is their spread.", "Tensors have x along a and y in the plane of a and b, and a Born tensor is that of the atom at its site's listed position, with a row for each direction of the field. An element's sites are numbered in the structure's order.", "The listed frequencies are harmonic, at Γ and transverse, with each degenerate set given once. Stability away from Γ wasn't calculated.", "The static permittivity is for a cell that keeps its shape, so it leaves out any part from a piezoelectric strain."], "caution": "Some of these results are doubtful; see the notes after them.", "structure": {"cell": {"a": 3.61, "b": 14.987, "c": 10.16}, "sites": [["Ti", "4a", 0, 0.1541, 0], ["Ge", "4a", 0, 0.2756, 0.1943], ["Se", "4a", 0, 0.1175, 0.7303], ["Se", "4a", 0, 0.2277, 0.4255], ["Se", "4a", 0, 0.3993, 0.6758], ["Se", "4a", 0, 0.4727, 0.4744]], "relaxed_in": "r²SCAN+rVV10", "starting_structure": "a calculated one from the Alexandria database"}, "values": {"static_permittivity": 14.2, "electronic_permittivity": 10.8, "ionic_permittivity": 3.43, "refractive_index": 3.28, "principal_refractive_indices": [2.746, 3.483, 3.561], "birefringence": 0.815, "reflectance_below_the_gap": 0.284, "electronic_polarisability_Å3_per_formula_unit": 25.1, "static_permittivity_tensor": [[19.3, 0, 0], [0, 8.05, 0], [0, 0, 15.3]], "electronic_permittivity_tensor": [[12.7, 0, 0], [0, 7.54, 0], [0, 0, 12.1]], "born_charges_e": [{"site": "Ti", "mean": 2.16, "tensor": [[4.04, 0, 0], [0, 0.67, -0.12], [0, -0.56, 1.78]]}, {"site": "Ge", "mean": 2.54, "tensor": [[3.2, 0, 0], [0, 1.36, 0.6], [0, 0.58, 3.05]]}, {"site": "Se1", "mean": -1.47, "tensor": [[-2.17, 0, 0], [0, -0.82, 0.28], [0, 0.57, -1.42]]}, {"site": "Se2", "mean": -2.06, "tensor": [[-2.63, 0, 0], [0, -0.87, -0.48], [0, -0.74, -2.67]]}, {"site": "Se3", "mean": -0.76, "tensor": [[-1.01, 0, 0], [0, -0.08, -0.64], [0, -0.25, -1.19]]}, {"site": "Se4", "mean": -0.41, "tensor": [[-1.43, 0, 0], [0, -0.26, 0.17], [0, -0.25, 0.46]]}], "infrared_active_frequencies_cm-1": [49, 70, 74, 77, 101, 104, 113, 116, 117, 117, 126, 136, 150, 163, 167, 218, 226, 228, 234, 243, 264, 270, 275, 304, 305, 330, 333], "permittivity_that_each_adds": [0.05, 0.32, 0.02, 0.1, 0.08, 0.01, 0.0, 0.03, 0.0, 0.54, 0.03, 0.13, 0.01, 0.02, 0.11, 0.07, 0.0, 0.42, 1.22, 0.15, 0.01, 0.01, 0.04, 0.0, 0.01, 0.01, 0.04], "other_optical_frequencies_cm-1": [59, 63, 90, 115, 219, 234], "highest_polar_longitudinal_frequency_cm-1": 335}, "ground_state": {"method": "r²SCAN+rVV10", "program": "dft", "energy_above_hull_meV_per_atom": 49, "magnetic_order": "none"}, "notes_on_the_results": {"notes": ["Light that passes straight through the layers has indices of 3.483 and 3.561, which differ by 0.078. The least direct gap is only 0.49 eV in r²SCAN+rVV10, whose gaps are usually too narrow, so the electronic permittivity and the figures that grow with it may be too large. In our tests r²SCAN's ε∞ was 7% above measurement in GaAs, but 29% in Cu₂O, whose band edge has d states.", "For a field straight across the layers the static permittivity is 8.05. Of the 3.43 that the ions add to the mean permittivity, 1.22 comes from the vibration at 234 cm⁻¹ (kinetic energy 75% Ti and 21% Se), 0.54 from that at 117 cm⁻¹ (93% Se) and 0.42 from that at 228 cm⁻¹ (55% Se and 44% Ge). The lowest vibration that adds 0.1 or more is at 70 cm⁻¹ (98% Se), and adds 0.32. The polar vibrations' mean frequency, weighted by what each adds and taken over inverse squares, is 135 cm⁻¹. That leaves out those under 70 cm⁻¹, which together add only 0.05.", "The lowest optical vibration's kinetic energy is 74% Se and 22% Ge, and the highest one's 51% Se and 44% Ti.", "The remaining notes are on the crystal's structure and ground state.", "In r²SCAN+rVV10, a gap as narrow as this crystal's is often half the real one, or less."]}, "run_times": {"this_property": ["r²SCAN+rVV10 finite-difference Γ-point phonons with their ground state (12 atoms, 144 k-points): 6.0 min on 16 vCPUs (Intel Xeon).", "r²SCAN DFPT permittivity and Born charges with their ground state (12 atoms, 144 k-points, further k-points of its own for the field's response): 2.3 min on 16 vCPUs (Intel Xeon).", "Together these used 2.2 vCPU-hours."]}}